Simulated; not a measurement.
{"step": "SiH3N(C(CH3)(NCH3))(CH3)* → Me-amd* + SiH3*", "abbreviations": {"Me-amd": "N,N'-dimethylacetamidinate, C4H9N2"}, "face": "ScSi(010)", "about": "Part of a network of reactions for the thermal atomic layer deposition of ScSi on itself. The slab was cut from the crystal at rev-vdW-DF2's lattice (a = 3.975, b = 9.870, c = 3.658 Å), and is 7.6 Å thick, with its lowest 50% of atoms held and Sc and Si outermost. In rev-vdW-DF2 it had the lowest surface energy of 26 endings of 9 low-index faces that aren't polar, each in its smallest cell, at chemical potentials midway between those of the film's equilibria with its two neighbouring solids. In rev-vdW-DF2's tests of this slab with Cl, CO and an adatom, a finer k-mesh than the energies' moved an energy of adsorption by up to 0.01 eV (0.6%), a wider cell (where the site was the same) by 0.007 eV (0.3%), and more held layers by 0.02 eV (1.1%), where the percentages are of those energies' mean size. Its low work function can bring the program's warning of density in the vacuum, but 7.5 Å more vacuum moved the energies of HN(CH₃)₂, CH₃ and Br by at most 0.001 eV (0.1% of their binding).", "method": "Plane-wave PAW DFT in our DFT code. rev-vdW-DF2 made the structures and vibrations, from starts that learned potentials proposed, and r²SCAN+rVV10, optB88-vdW and RPBE are single points on those structures. optB88-vdW is close kin to rev-vdW-DF2, so their agreement shows little, and RPBE has no dispersion, so it binds large fragments too weakly. A star marks what is adsorbed. Each fragment is alone in its cell on a clean face, where a film that grows is crowded and rough. Energies are electronic, with no zero-point energy unless they say so. The slab is Sc32Si32, with its lowest 32 atoms held, in a cell of 1.16 nm² by 27.5 Å, with a dipole correction. Its k-mesh is 2×2 shifted for structures and 3×3 for energies, which are extrapolated from a Gaussian smearing of 0.2 eV. Each energy had a search for lower electronic states. rev-vdW-DF2's also tested for a magnet, and the other methods have spin only where it found one. Wavenumbers are with the slab held still, so by the reduced mass the stretch of a bond to one of its atoms is too low, by up to about half where that atom is much the lighter. Reactants and products are each at their lowest found, and apart, from runs that aren't among those timed here. For a metal complex that any cycle doses, a whole silane, H2, O2, O3 and N2O, that is only among the forms in which it lands from the gas. Free molecules and solids were relaxed in rev-vdW-DF2 too, in cells and meshes of their own, and each method has one cutoff for them and the slab. Atoms count as bonded within 1.22 times the sum of their covalent radii plus 0.1 Å, and hollows of different stacking aren't told apart.", "search": "The learned potential PET-MAD began 18 scans and 40 guesses with the bonds half made, and refined the lowest, which it also tried at 24 other places. Another learned potential climbed from 32 copies of the lowest tops. DFT tried 2 of the lowest paths, and a lower one may exist. Moves between sites and conformers are taken to be faster than the step. One calculator jumped between all these structures, which is the likely cause of any warning on its trajectory's energy.", "known_errors": ["Against 15 barriers of small molecules on Ru, Rh, Ir and NiAl, derived from measurements (three are those of functionals that match molecular beams, one of them RPBE), the mean absolute error was 0.41 eV (46% of the mean size) in rev-vdW-DF2, 0.50 (55%) in r²SCAN+rVV10, 0.35 (39%) in optB88-vdW and 0.16 (18%) in RPBE. On average rev-vdW-DF2 put the 7 from the gas 0.56 eV (77%) too low, the 5 splittings on the surface 0.29 eV (31%) too low and the 3 recombinations 0.28 eV (22%) too high. In rev-vdW-DF2, 29 differences between them of over 0.2 eV (0.87 on average) were 58% off, and 86% had the right sign. So rev-vdW-DF2 missed our pass mark (0.2 eV and 25%, with differences under 50% off and 85% right in sign). RPBE met it. Trends between faces are barely tested. No measured case had a halogen, a precursor or a large ligand, or was on Mo or a silicide.", "A random 162 steps were searched again on PET-MAD alone, about three times as hard and from another seed. In rev-vdW-DF2 its top was over 0.1 eV lower (about 14% of a typical barrier) in 24, and that much higher in 11. Only 10 of the lower ones were converged saddles that lead to the products, and those were at most 0.5 eV lower.", "As a test of the program alone, VASP made r²SCAN+rVV10 single points on the same structures for 1099 steps of smaller fragments without spin. Its barriers differed from our DFT code's by a mean 0.004 eV (0.6% of their mean size), and by at most 0.03."], "outcome": "The top is a saddle that was converged on DFT's forces, with a negative curvature along its mode. DFT relaxations from its two sides gave the structures before and after it. Those could stop at 0.05 eV/Å, so either may be a shelf and no true minimum.", "top_above_the_reactants_eV": {"rev-vdW-DF2": 0.16, "r²SCAN+rVV10": 0.21, "optB88-vdW": 0.18, "RPBE": 0.14, "range": "0.07 eV, 41% of their mean size (0.05 eV without RPBE)"}, "top_above_the_free_molecule_eV": {"rev-vdW-DF2": -2.2, "r²SCAN+rVV10": -2.28, "optB88-vdW": -2.28, "RPBE": -0.74, "range": "1.54 eV, 82% of their mean size (0.08 eV without RPBE)", "signs": "agree"}, "reaction_energy_eV": {"rev-vdW-DF2": -0.88, "r²SCAN+rVV10": -0.91, "optB88-vdW": -0.95, "RPBE": -1.29, "range": "0.41 eV, 41% of their mean size (0.07 eV without RPBE)", "signs": "agree"}, "rates": {"about": "By transition-state theory, at kT/h over the highest in free energy of the top and the two sides, with no tunnelling, diffusion or count of equivalent paths. Where two fragments meet, a constant is per site, and is to be multiplied by both coverages. The adsorbate's atoms vibrate harmonically on a rigid slab, with imaginary modes and those under 50 cm⁻¹ raised to that, which understates the entropy of what is loosely bound.", "°C": [200, 300, 400], "forward": {"rev-vdW-DF2_zero_point_change_to_the_top_eV": -0.06, "rev-vdW-DF2_prefactor_over_the_top_at_300_°C_per_s": "3.0e+13", "log10_rate_constant_per_s": {"rev-vdW-DF2": [12.3, 12.6, 12.8], "r²SCAN+rVV10": [11.8, 12.1, 12.4], "optB88-vdW": [12.1, 12.4, 12.6], "RPBE": [12.6, 12.8, 12.9], "range": [0.8, 0.7, 0.5], "range_without_RPBE": [0.5, 0.5, 0.4]}}, "backward": {"rev-vdW-DF2_zero_point_change_to_the_top_eV": -0.02, "rev-vdW-DF2_prefactor_over_the_top_at_300_°C_per_s": "3.3e+11", "log10_rate_constant_per_s": {"rev-vdW-DF2": [0.6, 2.5, 3.8], "r²SCAN+rVV10": [-0.2, 1.8, 3.2], "optB88-vdW": [-0.3, 1.7, 3.1], "RPBE": [-3.5, -0.9, 0.9], "range": [4.1, 3.4, 2.9], "range_without_RPBE": [0.9, 0.8, 0.7]}}, "from_the_gas": {"about": "Of an ideal gas that is trapped at every collision, and then either leaves or takes this step, on 15 sites a nm².", "collisions_per_site_and_s_at_10_Pa": [7500.0, 6800.0, 6300.0], "log10_chance_per_collision": {"rev-vdW-DF2": [0.0, 0.0, 0.0], "r²SCAN+rVV10": [0.0, 0.0, 0.0], "optB88-vdW": [0.0, 0.0, 0.0], "RPBE": [0.0, -0.2, -0.8], "range": [0.0, 0.2, 0.8], "range_without_RPBE": [0.0, 0.0, 0.0]}}}, "in_rev-vdW-DF2": {"apart": {"SiH3N(C(CH3)(NCH3))(CH3)*": "N to 1 Sc; Si to 2 Sc; H to 1 Sc (×2)", "Me-amd*": "N to 1 Sc (×2)", "SiH3*": "Si to 2 Sc; H to 1 Sc"}, "along_the_path": {"before": {"eV_against_the_top_on_the_structures_mesh": -0.05, "parting_N11–Si16_Å": 2.01, "bonded": "N to 1 Sc (×2); Si to 2 Sc and 1 Si; H to 1 Sc (×2)"}, "top": {"eV_against_the_top_on_the_structures_mesh": 0.0, "parting_N11–Si16_Å": 2.33, "bonded": "N to 1 Sc (×2); Si to 2 Sc and 1 Si; H to 1 Sc (×2)"}, "after": {"eV_against_the_top_on_the_structures_mesh": -0.51, "parting_N11–Si16_Å": 3.46, "bonded": "N to 1 Sc (×2); Si to 2 Sc and 1 Si; H to 1 Sc (×2)"}}, "at_the_top": {"bonds_to_the_slab_Å": {"N5–Sc(s)": [2.22], "N11–Sc(s)": [2.32], "Si16–Sc(s)": [2.65, 2.76], "Si16–Si(s)": [2.69], "H17–Sc(s)": [2.09], "H18–Sc(s)": [1.99]}, "own_bonds_Å": {"C1–N5": 1.46, "N5–C6": 1.31, "C6–C7": 1.51, "C6–N11": 1.38, "N11–C12": 1.47, "N11–Si16": 2.33, "Si16–H17": 1.67, "Si16–H18": 1.68, "Si16–H19": 1.52}, "bader_charge_e": -1.38, "bader_charges_e": {"C1": 0.32, "N5": -1.21, "C6": 1.0, "C7": 0.01, "N11": -1.21, "C12": 0.28, "Si16": 1.37}, "work_function_eV": {"clean": 2.93, "with_it": 2.73}, "d_band_centre_of_the_bonded_atoms_when_clean_eV": 1.38, "largest_move_of_a_slab_atom_Å": 0.27, "wavenumbers_cm-1": "176i 59i 56 83 100 125 135 167 182 206 235 256 263 316 330 404 437 511 517 552 592 694 734 797 939 998 1017 1065 1074 1101 1114 1119 1139 1203 1265 1307 1319 1349 1382 1398 1399 1413 1431 1439 1454 1484 1538 1960 2823 2891 2911 2945 2952 2955 2970 3022 3061", "structure_Å": "C1 0.00 0.00 3.06; H2 0.57 -0.74 3.64; H3 -0.36 0.80 3.74; H4 0.71 0.45 2.35; N5 -1.09 -0.60 2.30; C6 -2.03 -1.27 2.94; C7 -1.98 -1.49 4.42; H8 -1.36 -0.75 4.93; H9 -2.98 -1.45 4.86; H10 -1.56 -2.49 4.65; N11 -3.12 -1.71 2.23; C12 -4.00 -2.66 2.93; H13 -4.71 -3.11 2.20; H14 -3.43 -3.48 3.40; H15 -4.65 -2.18 3.68; Si16 -4.38 0.23 1.91; H17 -3.07 1.26 1.81; H18 -5.64 -0.88 1.83; H19 -4.43 0.24 3.43; Sc(s) -0.93 -0.20 0.13; Sc(s) -3.36 -2.77 0.18; Si(s) -3.60 -0.20 -0.63; Sc(s) -3.86 2.32 0.19; Sc(s) -6.24 -0.16 0.07"}}, "doubts": ["Some of these results are doubtful; see the notes after them."], "notes_on_the_results": {"doubts": ["On PET-MAD the molecule broke as it landed in 63 of 112 tries, so it probably also has a faster way to split than this one."]}, "run_times": ["a search for a fragment's poses with the learned potential PET-MAD (83 atoms): 1,528 s on 16 vCPUs (AMD EPYC).", "a search for a step's saddles with the learned potential PET-MAD (83 atoms): 1,597 s on 16 vCPUs (AMD EPYC).", "rev-vdW-DF2 search for a saddle and its ends in our DFT code, with the learned potential PET-MAD choosing the steps (83 atoms): 581 s on 16 vCPUs (Intel Xeon).", "rev-vdW-DF2 relaxation of a slab in our DFT code (64 atoms): 66 s on 16 vCPUs (Intel Xeon).", "rev-vdW-DF2 single point on a slab in our DFT code, with a search for lower electronic states, 3 runs (64 to 83 atoms): 44 to 457 s each on 16 vCPUs (AMD EPYC, Intel Xeon).", "r²SCAN+rVV10 single point on a slab in our DFT code, with a search for lower electronic states, 2 runs (64 to 83 atoms): 198 to 309 s each on 16 vCPUs (AMD EPYC, Intel Xeon).", "optB88-vdW single point on a slab in our DFT code, with a search for lower electronic states, 2 runs (64 to 83 atoms): 57 to 69 s each on 16 vCPUs (AMD EPYC, Intel Xeon).", "RPBE single point on a slab in our DFT code, with a search for lower electronic states, 2 runs (64 to 83 atoms): 38 to 139 s each on 16 vCPUs (AMD EPYC, Intel Xeon).", "searches for saddles and their ends with a learned potential, and not DFT (83 atoms): 33 s on one shared H100.", "rev-vdW-DF2 force constants of an adsorbate by finite differences in our DFT code, 4 runs (83 atoms): 569 to 1,544 s each on 16 vCPUs (AMD EPYC, Intel Xeon)."]}